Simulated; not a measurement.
{"material": "amorphous Si₀.₈Al₀.₂O₁.₉ on monolayer WSe₂", "family": "amorphous insulators on monolayer channels", "design": {"channel": "WSe2", "host": "Si", "guest": "Al", "share": 0.2, "nitrogen": 0}, "what": "one periodic stack of amorphous Si₀.₈Al₀.₂O₁.₉ and monolayer WSe₂, with two interfaces", "formula": "Al10W12H8O99Se24Si40", "method": "A stack is periodic, with one perfect trigonal prismatic sheet of 12 formula units between the two faces of a film of the insulator. The film was melted and quenched alone by the learned potential PET-MAD, with every mass set to 25 u, and four hydrogens on each face, which extra anions balance (two H₂O in an oxide). Restraints kept it within 21 Å, the anions apart, and each hydrogen on an anion near its face. That potential, with D3's dispersion, laid the sheet on the film and set the stack's height. Then r²SCAN+rVV10 relaxed its atoms for up to about eight steps at Γ, and r²SCAN at one other k-point lined up the sheet and the film's middle by the potentials at their atoms. The insulator's edges are medians over 6 cells of the glass alone, which PET-MAD quenched and r²SCAN relaxed. They are from PBE0 with 1/ε∞ of exact exchange, in one snapshot of PET-MAD's zero-point and 300 K vibrations. The sheet is cut from the 2H crystal, as r²SCAN+rVV10 relaxes that. Its edges are the free sheet's in HSE06, each moved as spin–orbit coupling moves r²SCAN's. The code is our DFT code, but for the crystal, the spin–orbit shifts and the glass's ε∞, which are VASP's.", "check_against_measurements": {"summary": "This method failed its check, against 20 barriers for holes by photoemission on MoS₂ and WS₂ of one or more layers. A change of insulator was 1.31 eV off (root mean square), where 0.5 was allowed and predicting no change gives 1.28. The values were 1.0 eV off, and the worst, one each of TiO₂ and ZnO, 2.5 eV. Three changes of channel on silica were 0.95 eV off, against 0.57. Six conduction edges by internal photoemission were from 0.4 eV too low to 1.4 eV too high. These figures are from before hydrogen was tethered to the anions in the melt. The channel's gap, which the barrier for electrons subtracts, is unchecked, as are the density, the permittivity and the bonds.", "properties": {}}, "caveats": ["The barriers rest on the dipoles of the film's faces, which the potential and the assumed amount of hydrogen set, and the standard errors leave that out. The potential feels no long-range field, and nothing keeps a film unpolarised. So a stack's barriers are for the film's middle, between faces whose own can differ by 2 eV. An insulator that is grown on a sheet may meet it quite differently, and its screening of the sheet's gap isn't included.", "A stack has a gap if r²SCAN gives it over 0.3 eV at its one k-point. The others are averaged in, and the mean is unsound if they are the majority.", "By our own rule, a cell is partly crystallised if its cations' strongest Bragg peak is over half a perfect crystal's. Glassy ones have 0.15 to 0.4 of it, and some lie between.", "The hybrid's gaps of these glasses can miss those of real films by about 2 eV either way. Silica's is 9.9 eV against a measured 8.9 (Afanas'ev and Stesmans, 2000).", "The quick quench leaves defects in some films, such as molecules of water, or silicon with under four anions."], "against_photoemission": "This very pair wasn't compared. In the check's SiO₂ on multilayer WSe₂, the insulator's conduction edge over the channel's valence edge is 0.41 eV below one group's measured value. This design may miss by another amount.", "this_stack": {"electron_barrier_ev": 1.591, "hole_barrier_ev": 5.624, "r2scan_gap_at_one_k_point_ev": 2.295}, "mean_of_all_stacks": {"electron_barrier_ev": 1.92, "hole_barrier_ev": 5.294, "percent_with_a_gap": 100.0}, "partly_crystallised": false, "strongest_bragg_peak_of_the_cations": 0.158, "closest_pair_across_without_hydrogen": {"atoms": "Se–O", "angstrom": 2.99}, "hydrogens_on_no_anion": 0, "oxygens_with_two_or_more_hydrogens": 0, "silicons_with_under_four_anions": 0, "quench_ps": 14.4, "structure_from_learned_potential": {"lattice_angstrom": [[11.424, 0.0, 0.0], [-5.712, 9.894, 0.0], [0.0, 0.0, 28.925]], "sites_fractional": [["W", 0.1526, 0.6784, 0.0487], ["Se", 0.8202, 0.3449, 0.9916], ["Se", 0.8204, 0.3459, 0.1069], ["W", 0.3186, 0.0112, 0.0484], ["Se", 0.9859, 0.6782, 0.9912], ["Se", 0.9866, 0.6789, 0.1064], ["W", 0.1526, 0.1785, 0.0494], ["Se", 0.8196, 0.8452, 0.9914], ["Se", 0.8205, 0.8449, 0.1067], ["W", 0.3192, 0.5122, 0.0498], ["Se", 0.9865, 0.1787, 0.992], ["Se", 0.9866, 0.1787, 0.107], ["W", 0.4864, 0.8453, 0.0489], ["Se", 0.1534, 0.5115, 0.9917], ["Se", 0.1527, 0.513, 0.1069], ["W", 0.4859, 0.3449, 0.0495], ["Se", 0.1528, 0.0128, 0.9912], ["Se", 0.1529, 0.0111, 0.1063], ["W", 0.6538, 0.6785, 0.0491], ["Se", 0.3191, 0.3462, 0.9928], ["Se", 0.3193, 0.345, 0.1071], ["W", 0.8205, 0.0118, 0.0495], ["Se", 0.4862, 0.678, 0.9917], ["Se", 0.4874, 0.6794, 0.1065], ["W", 0.6545, 0.1787, 0.0496], ["Se", 0.3199, 0.8447, 0.9911], ["Se", 0.3188, 0.8459, 0.1056], ["W", 0.82, 0.5117, 0.0492], ["Se", 0.4883, 0.1782, 0.9924], ["Se", 0.4848, 0.177, 0.106], ["W", 0.9862, 0.8452, 0.0487], ["Se", 0.6522, 0.5103, 0.9921], ["Se", 0.6533, 0.5115, 0.1068], ["W", 0.9866, 0.3455, 0.0494], ["Se", 0.6546, 0.0123, 0.9921], ["Se", 0.6528, 0.0113, 0.1069], ["Al", 0.614, 0.7553, 0.4004], ["O", 0.3964, 0.9437, 0.4318], ["O", 0.7703, 0.5266, 0.3292], ["O", 0.5317, 0.7446, 0.8532], ["Si", 0.8507, 0.2051, 0.3051], ["O", 0.0303, 0.2612, 0.7919], ["O", 0.075, 0.8385, 0.2806], ["O", 0.22, 0.3426, 0.6778], ["O", 0.9319, 0.8068, 0.7345], ["O", 0.3664, 0.3365, 0.5519], ["Si", 0.4835, 0.86, 0.7527], ["Al", 0.27, 0.064, 0.65], ["Al", 0.5646, 0.6806, 0.8033], ["O", 0.4423, 0.1588, 0.5292], ["O", 0.3285, 0.5265, 0.6139], ["Si", 0.8007, 0.6623, 0.8464], ["O", 0.4518, 0.2533, 0.8205], ["O", 0.4699, 0.3138, 0.2127], ["O", 0.7761, 0.0065, 0.6733], ["Al", 0.2905, 0.5383, 0.4577], ["O", 0.7061, 0.0666, 0.2965], ["O", 0.7258, 0.9594, 0.588], ["O", 0.8358, 0.2082, 0.7338], ["Si", 0.547, 0.7055, 0.4906], ["O", 0.9283, 0.1762, 0.3479], ["Si", 0.5877, 0.2915, 0.2361], ["O", 0.6484, 0.6474, 0.5022], ["Al", 0.881, 0.8814, 0.7747], ["O", 0.6937, 0.1044, 0.5054], ["O", 0.5357, 0.2239, 0.2876], ["Si", 0.1489, 0.0016, 0.2815], ["O", 0.0266, 0.9948, 0.8082], ["O", 0.9716, 0.5752, 0.273], ["O", 0.6577, 0.1209, 0.4146], ["O", 0.7259, 0.43, 0.2453], ["O", 0.2284, 0.0361, 0.8702], ["O", 0.8692, 0.9706, 0.5181], ["O", 0.368, 0.2301, 0.6623], ["Si", 0.3343, 0.1888, 0.8608], ["Si", 0.4683, 0.3076, 0.5215], ["Si", 0.0501, 0.1959, 0.3118], ["O", 0.3908, 0.7756, 0.2015], ["O", 0.9529, 0.7426, 0.6493], ["O", 0.0901, 0.7037, 0.712], ["Si", 0.3747, 0.0138, 0.5564], ["O", 0.4113, 0.3668, 0.3782], ["Si", 0.7573, 0.0475, 0.7262], ["O", 0.7478, 0.7358, 0.8076], ["O", 0.1629, 0.1627, 0.3965], ["O", 0.2538, 0.2627, 0.832], ["Si", 0.4259, 0.0725, 0.3], ["Si", 0.3783, 0.8201, 0.2531], ["O", 0.6998, 0.8412, 0.4512], ["Si", 0.0358, 0.8048, 0.6983], ["Si", 0.9181, 0.299, 0.7779], ["O", 0.4931, 0.993, 0.5762], ["O", 0.489, 0.0138, 0.3433], ["O", 0.1948, 0.052, 0.2288], ["O", 0.3536, 0.8197, 0.7199], ["O", 0.9578, 0.4561, 0.7647], ["O", 0.2893, 0.8989, 0.5163], ["O", 0.613, 0.877, 0.3666], ["O", 0.1818, 0.3878, 0.5489], ["O", 0.5336, 0.5711, 0.5811], ["O", 0.6565, 0.4406, 0.4101], ["O", 0.836, 0.3086, 0.8253], ["Al", 0.0913, 0.9039, 0.8411], ["O", 0.152, 0.5485, 0.4728], ["Al", 0.5083, 0.6188, 0.6384], ["Si", 0.8487, 0.9688, 0.4632], ["O", 0.1587, 0.9555, 0.6885], ["O", 0.4103, 0.9769, 0.2563], ["Si", 0.2517, 0.3201, 0.3809], ["O", 0.7246, 0.7617, 0.6414], ["Si", 0.8599, 0.7712, 0.6165], ["O", 0.5118, 0.9464, 0.8947], ["O", 0.3911, 0.5613, 0.5109], ["O", 0.1399, 0.7682, 0.4403], ["Si", 0.7495, 0.575, 0.3798], ["O", 0.9397, 0.9286, 0.5988], ["O", 0.5239, 0.7805, 0.645], ["O", 0.8568, 0.3328, 0.4543], ["Si", 0.453, 0.8285, 0.8549], ["O", 0.4073, 0.2671, 0.9082], ["Si", 0.3634, 0.3492, 0.6904], ["Si", 0.055, 0.7523, 0.3935], ["O", 0.0139, 0.1442, 0.884], ["Si", 0.9052, 0.4736, 0.8166], ["O", 0.2924, 0.73, 0.8657], ["O", 0.4861, 0.4985, 0.6789], ["O", 0.2291, 0.7233, 0.2718], ["Si", 0.2608, 0.9067, 0.4627], ["O", 0.6209, 0.1966, 0.2038], ["O", 0.686, 0.594, 0.8869], ["Si", 0.3969, 0.3495, 0.7974], ["O", 0.2761, 0.008, 0.5965], ["O", 0.5261, 0.7445, 0.7551], ["Si", 0.6559, 0.575, 0.5493], ["O", 0.9405, 0.7793, 0.8669], ["O", 0.9739, 0.2297, 0.2689], ["O", 0.971, 0.1721, 0.5801], ["Si", 0.4985, 0.3328, 0.4141], ["O", 0.5413, 0.8159, 0.5212], ["O", 0.8971, 0.6542, 0.4043], ["Si", 0.3453, 0.4672, 0.5598], ["Si", 0.505, 0.0676, 0.4018], ["O", 0.2844, 0.0564, 0.3145], ["Si", 0.1756, 0.6906, 0.8266], ["O", 0.6212, 0.4231, 0.5373], ["O", 0.3555, 0.314, 0.7448], ["Al", 0.0667, 0.163, 0.8273], ["Si", 0.6812, 0.8823, 0.6407], ["O", 0.8072, 0.975, 0.7615], ["Si", 0.2009, 0.4596, 0.6542], ["O", 0.0915, 0.9046, 0.3785], ["Si", 0.8873, 0.0154, 0.5707], ["O", 0.0375, 0.565, 0.8483], ["O", 0.4837, 0.505, 0.8083], ["Si", 0.8231, 0.4646, 0.2903], ["O", 0.7992, 0.6619, 0.5748], ["O", 0.8241, 0.3302, 0.3083], ["Al", 0.6082, 0.9743, 0.5444], ["O", 0.2344, 0.4152, 0.4163], ["O", 0.0558, 0.0594, 0.3015], ["O", 0.1534, 0.8139, 0.8129], ["O", 0.4677, 0.6659, 0.4383], ["O", 0.4695, 0.1847, 0.3968], ["Al", 0.9936, 0.4342, 0.4878], ["O", 0.9641, 0.9492, 0.44], ["O", 0.6789, 0.665, 0.3755], ["Si", 0.0384, 0.3351, 0.5743], ["O", 0.1959, 0.3179, 0.3283], ["O", 0.951, 0.3779, 0.5434], ["O", 0.4632, 0.8993, 0.8051], ["O", 0.449, 0.3273, 0.4667], ["O", 0.2209, 0.0236, 0.4548], ["Si", 0.094, 0.711, 0.2941], ["O", 0.4926, 0.8225, 0.2871], ["Si", 0.2122, 0.6795, 0.7259], ["O", 0.102, 0.697, 0.3497], ["O", 0.8659, 0.1095, 0.4457], ["Si", 0.5863, 0.9404, 0.3228], ["O", 0.5993, 0.9981, 0.7295], ["O", 0.2151, 0.6385, 0.7796], ["O", 0.0622, 0.3986, 0.6258], ["O", 0.8096, 0.5401, 0.8203], ["Si", 0.7678, 0.1712, 0.4575], ["Si", 0.1118, 0.0163, 0.4173], ["O", 0.2163, 0.5702, 0.6906], ["H", 0.4723, 0.7822, 0.19], ["H", 0.5518, 0.1032, 0.201], ["H", 0.2643, 0.1437, 0.2223], ["H", 0.469, 0.3942, 0.2219], ["H", 0.5911, 0.0284, 0.8851], ["H", 0.4974, 0.3421, 0.9036], ["H", 0.6008, 0.5902, 0.8815], ["H", 0.9514, 0.0558, 0.8954]]}, "structure_after_r2scan": {"lattice_angstrom": [[11.424, 0.0, 0.0], [-5.712, 9.894, 0.0], [0.0, 0.0, 28.925]], "sites_fractional": [["W", 0.1331, 0.6825, 0.0498], ["Se", 0.8002, 0.3489, 0.9928], ["Se", 0.8014, 0.3509, 0.1086], ["W", 0.2984, 0.0149, 0.0495], ["Se", 0.9661, 0.6821, 0.9921], ["Se", 0.9671, 0.6831, 0.1077], ["W", 0.1326, 0.1823, 0.0504], ["Se", 0.7997, 0.8499, 0.9924], ["Se", 0.8006, 0.8485, 0.1081], ["W", 0.299, 0.5159, 0.0506], ["Se", 0.966, 0.1827, 0.993], ["Se", 0.9671, 0.183, 0.1086], ["W", 0.4661, 0.8499, 0.0501], ["Se", 0.133, 0.5152, 0.9923], ["Se", 0.1334, 0.5173, 0.1083], ["W", 0.4655, 0.3485, 0.0504], ["Se", 0.1324, 0.0166, 0.9918], ["Se", 0.1327, 0.0151, 0.1077], ["W", 0.6338, 0.6826, 0.0502], ["Se", 0.2988, 0.3498, 0.993], ["Se", 0.2989, 0.3489, 0.1083], ["W", 0.8006, 0.016, 0.051], ["Se", 0.4661, 0.6826, 0.9926], ["Se", 0.4676, 0.683, 0.1074], ["W", 0.6347, 0.1834, 0.0512], ["Se", 0.2999, 0.8489, 0.9917], ["Se", 0.2984, 0.8499, 0.1072], ["W", 0.8001, 0.5157, 0.0504], ["Se", 0.4686, 0.1821, 0.9931], ["Se", 0.4641, 0.1801, 0.1075], ["W", 0.9665, 0.8492, 0.0499], ["Se", 0.6323, 0.5145, 0.9929], ["Se", 0.6332, 0.5155, 0.1081], ["W", 0.967, 0.3498, 0.0507], ["Se", 0.6352, 0.0176, 0.9936], ["Se", 0.6326, 0.015, 0.1085], ["Al", 0.6158, 0.7555, 0.4001], ["O", 0.4002, 0.9412, 0.4295], ["O", 0.7744, 0.5272, 0.3298], ["O", 0.5342, 0.7265, 0.8512], ["Si", 0.8534, 0.206, 0.3056], ["O", 0.0383, 0.2637, 0.7891], ["O", 0.0757, 0.8391, 0.2823], ["O", 0.2256, 0.3433, 0.6798], ["O", 0.9377, 0.809, 0.7334], ["O", 0.3697, 0.3352, 0.5517], ["Si", 0.4914, 0.8558, 0.7534], ["Al", 0.2702, 0.0609, 0.6467], ["Al", 0.5716, 0.6701, 0.8003], ["O", 0.4467, 0.1572, 0.5293], ["O", 0.333, 0.5237, 0.6146], ["Si", 0.806, 0.6622, 0.8462], ["O", 0.4585, 0.2485, 0.8202], ["O", 0.4717, 0.3166, 0.2143], ["O", 0.7805, 0.003, 0.6743], ["Al", 0.2944, 0.5392, 0.459], ["O", 0.7108, 0.0669, 0.2966], ["O", 0.7296, 0.9594, 0.5894], ["O", 0.8405, 0.2087, 0.7328], ["Si", 0.5515, 0.7054, 0.4907], ["O", 0.9288, 0.177, 0.3493], ["Si", 0.5911, 0.2939, 0.2349], ["O", 0.6517, 0.6455, 0.5018], ["Al", 0.889, 0.8821, 0.7752], ["O", 0.6972, 0.1023, 0.5057], ["O", 0.5345, 0.227, 0.2864], ["Si", 0.1518, 0.0025, 0.2837], ["O", 0.0361, 0.9954, 0.8075], ["O", 0.9753, 0.5753, 0.2739], ["O", 0.6624, 0.1188, 0.4149], ["O", 0.7302, 0.4305, 0.2456], ["O", 0.2357, 0.041, 0.8708], ["O", 0.8656, 0.9643, 0.5193], ["O", 0.3658, 0.2294, 0.6543], ["Si", 0.3404, 0.194, 0.8605], ["Si", 0.4721, 0.3059, 0.522], ["Si", 0.0515, 0.1952, 0.3137], ["O", 0.3895, 0.7809, 0.2004], ["O", 0.9565, 0.7394, 0.6491], ["O", 0.0979, 0.7066, 0.7122], ["Si", 0.3792, 0.0109, 0.5557], ["O", 0.4134, 0.365, 0.3793], ["Si", 0.7638, 0.0473, 0.7272], ["O", 0.7557, 0.7335, 0.8055], ["O", 0.1654, 0.162, 0.3991], ["O", 0.261, 0.2614, 0.827], ["Si", 0.4285, 0.0752, 0.2993], ["Si", 0.3807, 0.8234, 0.2519], ["O", 0.703, 0.8404, 0.451], ["Si", 0.0414, 0.8052, 0.6979], ["Si", 0.9239, 0.2999, 0.7769], ["O", 0.4979, 0.9925, 0.5769], ["O", 0.4953, 0.0178, 0.3425], ["O", 0.1985, 0.0551, 0.2315], ["O", 0.3612, 0.818, 0.7209], ["O", 0.96, 0.4566, 0.7646], ["O", 0.3004, 0.8969, 0.5149], ["O", 0.6129, 0.8765, 0.3661], ["O", 0.187, 0.3886, 0.549], ["O", 0.537, 0.5699, 0.581], ["O", 0.66, 0.4416, 0.4107], ["O", 0.8419, 0.3056, 0.8246], ["Al", 0.1008, 0.906, 0.8418], ["O", 0.1553, 0.5494, 0.4735], ["Al", 0.5134, 0.6166, 0.6391], ["Si", 0.8516, 0.9665, 0.4642], ["O", 0.1628, 0.9554, 0.6863], ["O", 0.4114, 0.9792, 0.2562], ["Si", 0.2541, 0.3186, 0.3828], ["O", 0.7275, 0.7589, 0.6415], ["Si", 0.8636, 0.7693, 0.6169], ["O", 0.5182, 0.9242, 0.8968], ["O", 0.3957, 0.562, 0.5116], ["O", 0.1436, 0.7672, 0.4403], ["Si", 0.7527, 0.5754, 0.3801], ["O", 0.9433, 0.9271, 0.5994], ["O", 0.527, 0.7777, 0.6449], ["O", 0.8609, 0.331, 0.455], ["Si", 0.4588, 0.8134, 0.8553], ["O", 0.406, 0.2824, 0.9066], ["Si", 0.3682, 0.343, 0.688], ["Si", 0.0572, 0.7516, 0.3939], ["O", 0.0217, 0.1534, 0.8809], ["Si", 0.9086, 0.4705, 0.8173], ["O", 0.2978, 0.7181, 0.8656], ["O", 0.4916, 0.4933, 0.678], ["O", 0.2332, 0.7276, 0.2726], ["Si", 0.2673, 0.9049, 0.4618], ["O", 0.6318, 0.201, 0.2047], ["O", 0.683, 0.595, 0.8837], ["Si", 0.404, 0.3383, 0.7926], ["O", 0.2737, 0.9993, 0.594], ["O", 0.5364, 0.7422, 0.7531], ["Si", 0.6594, 0.574, 0.5492], ["O", 0.9463, 0.7809, 0.8656], ["O", 0.9778, 0.2298, 0.2704], ["O", 0.9772, 0.1702, 0.5792], ["Si", 0.5025, 0.3323, 0.4147], ["O", 0.5482, 0.8161, 0.5219], ["O", 0.8995, 0.6544, 0.4053], ["Si", 0.3507, 0.4669, 0.5605], ["Si", 0.5107, 0.0675, 0.4008], ["O", 0.2875, 0.0556, 0.3168], ["Si", 0.181, 0.6865, 0.8276], ["O", 0.6251, 0.422, 0.5375], ["O", 0.364, 0.2909, 0.7402], ["Al", 0.0743, 0.1649, 0.8248], ["Si", 0.6843, 0.88, 0.6418], ["O", 0.8171, 0.9782, 0.7625], ["Si", 0.2058, 0.4582, 0.6552], ["O", 0.0928, 0.9041, 0.3797], ["Si", 0.8896, 0.0131, 0.5715], ["O", 0.0418, 0.5612, 0.8484], ["O", 0.4902, 0.4958, 0.798], ["Si", 0.8259, 0.4651, 0.2904], ["O", 0.8032, 0.6619, 0.5745], ["O", 0.8255, 0.3299, 0.3091], ["Al", 0.6132, 0.9738, 0.5454], ["O", 0.2382, 0.4134, 0.4188], ["O", 0.0581, 0.0591, 0.3047], ["O", 0.1628, 0.8131, 0.8151], ["O", 0.4704, 0.6666, 0.4388], ["O", 0.4765, 0.1856, 0.3974], ["Al", 0.9976, 0.433, 0.4884], ["O", 0.9698, 0.9482, 0.4429], ["O", 0.6823, 0.6656, 0.376], ["Si", 0.0436, 0.3335, 0.5747], ["O", 0.1964, 0.317, 0.3309], ["O", 0.9551, 0.3754, 0.5438], ["O", 0.471, 0.8894, 0.8063], ["O", 0.4531, 0.3255, 0.4672], ["O", 0.2275, 0.0223, 0.4553], ["Si", 0.0971, 0.7124, 0.2945], ["O", 0.4944, 0.8244, 0.2861], ["Si", 0.2183, 0.6798, 0.7265], ["O", 0.1042, 0.6969, 0.3502], ["O", 0.8711, 0.1083, 0.4468], ["Si", 0.5888, 0.9403, 0.322], ["O", 0.6057, 0.9964, 0.731], ["O", 0.2178, 0.6347, 0.7796], ["O", 0.0671, 0.3945, 0.6264], ["O", 0.8118, 0.5352, 0.8227], ["Si", 0.7719, 0.1693, 0.4579], ["Si", 0.1158, 0.0151, 0.419], ["O", 0.2204, 0.571, 0.6902], ["H", 0.4621, 0.7725, 0.1867], ["H", 0.5631, 0.123, 0.1887], ["H", 0.2653, 0.1473, 0.2244], ["H", 0.4795, 0.3474, 0.1827], ["H", 0.6062, 0.0018, 0.8922], ["H", 0.49, 0.3662, 0.902], ["H", 0.6386, 0.6468, 0.89], ["H", 0.9762, 0.0695, 0.8972]]}, "definitions": "The barrier for holes is the channel's valence edge less the insulator's, and that for electrons is the insulator's conduction edge less the channel's. By our own rule, the glass's valence edge passes over one filled level for every 20 anions, which in oxides usually puts it 0.2 to 0.7 eV under the highest, and with nitrogen can put it further. Its conduction edge passes over up to as many empty levels that are spread over fewer than ten atoms.", "run_times": ["r²SCAN and HSE06 on the channel in our DFT code, 2 runs (3 to 12 atoms): 24 to 45 s each on 16 vCPUs (AMD EPYC, Intel Xeon).", "melt, quench and vibrations of the glass with PET-MAD, 6 runs (116 atoms): 2,184 to 2,346 s each on 4 vCPUs (AMD EPYC).", "r²SCAN relaxation of the glass in our DFT code, 6 runs (116 atoms): 107 to 225 s each on 16 vCPUs (AMD EPYC, Intel Xeon).", "levels of the glass in our DFT code, once with HSE06 and twice with dielectric-dependent PBE0, 6 runs (116 atoms): 189 to 423 s each on 16 vCPUs (AMD EPYC).", "melt and quench of the film with PET-MAD, 16 runs (157 atoms): 2,177 to 3,056 s each on 4 vCPUs (AMD EPYC).", "relaxation of the sheet on the film with PET-MAD and D3, 16 runs (193 atoms): 423 to 910 s each on 4 vCPUs (AMD EPYC).", "r²SCAN+rVV10 relaxation of the stack in our DFT code, 16 runs (193 atoms): 66 to 148 s each on 16 vCPUs (AMD EPYC, Intel Xeon)."]}